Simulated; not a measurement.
{"formula": "Sc2N", "space_group": "R-3m", "property": "surface energy and work function", "of": {"face": "(0 1 -1 2)", "termination": "Sc, with Sc at 0.41 Å and 2 N at 1.12 Å beneath it as cut"}, "method": {"name": "r²SCAN on a slab", "program": "dft", "known_error": "In our r²SCAN tests on four faces of Fe and Ni, work functions were 0.25 to 1.0 eV too low, and Fe's mean surface energy matched measurement; other magnets' are untested."}, "notes": ["The slab was started in the crystal's magnetic order, and no other was tried at the face.", "The surface stress is rough: in our test on one face of a metal, it went from 0.8 to 1.9 N/m with the mesh and the thickness.", "The cut breaks 39.8 Sc–Sc (3.06 to 3.48 Å) and 11.4 Sc–N (2.22 to 2.23 Å) bonds per nm², for the two new faces together.", "The slab is bare and stoichiometric. A learned potential (PET-OMat) chose its cut and starting positions, from which r²SCAN relaxed it. A reconstruction may have been missed, and no other thickness was tried."], "caution": "The crystal's structure or ground state is in some doubt; see the notes after the results.", "values": {"surface_energy_J_per_m2": 1.55, "work_function_eV": 3.21, "tensile_surface_stress_averaged_over_directions_N_per_m": 1.2, "outer_atoms_move_out_from_slab_middle_A": {"Sc": -0.1}}, "structure": {"cell": {"a": 3.22, "c": 32.254}, "sites": [["Sc", "6c", 0, 0, 0.1287], ["Sc", "6c", 0, 0, 0.2956], ["N", "3a", 0, 0, 0], ["N", "3b", 0, 0, 0.5]], "relaxed_in": "r²SCAN", "starting_structure": "a calculated one from the Alexandria database", "slab": {"atoms": 24, "thickness_A": 11.0, "surface_cell": {"a": 3.22, "b": 10.91, "gamma": 90.0}}}, "ground_state": {"method": "r²SCAN", "program": "dft", "energy_above_hull_meV_per_atom": 53, "magnetic_order": "ferrimagnetic", "kind_of_order_is_decided_in_this_method": false}, "notes_on_the_results": {"notes": ["The remaining notes are on the crystal's structure and ground state.", "DFT often gives a metal weak moments that the real one lacks, so this one's may not be real."]}, "run_times": {"this_property": ["The learned potential PET-OMat, first guess at the structure, which DFT may not use (6 atoms): 8 s on 4 vCPUs (AMD EPYC).", "The learned potential PET-OMat, screening and relaxations of candidate slabs, 3 runs (at most 96 atoms): from 31 s (1 face) to 94 s (13 faces) on 16 vCPUs, summing to 2.8 min.", "r²SCAN relaxation in a fixed cell, 3 runs (spin-polarised, cell with vacuum): from 14 s (6 atoms, 144 k-points, 4 steps) to 2.7 min (24 atoms, 48 k-points, 5 steps) on 16 vCPUs (AMD EPYC), summing to 4.5 min.", "r²SCAN single point (6 atoms, 289 k-points, spin-polarised, cell with vacuum): 55 s on 4 vCPUs (AMD EPYC).", "r²SCAN single point, 5 runs (spin-polarised): from 30 s (6 atoms, 2,023 k-points) to 4.0 min (24 atoms, 85 k-points, cell with vacuum) on 16 vCPUs (AMD EPYC), summing to 7.5 min.", "Together these used 4.0 vCPU-hours.", "These runs were for 3 cuts of its faces together."]}}